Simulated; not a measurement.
{"formula": "Cs2Ru(NO)Cl5·2H2O", "space_group": "P2_1/c", "property": "barrier to an ion's migration", "of": {"ion": "Cl", "charge": -1, "mechanism": "vacancy", "path": "the easiest that leads in all three directions"}, "method": {"name": "r²SCAN in a supercell, on paths from nudged elastic bands in the learned potential PET-MAD", "program": "The DFT code, with UPET 0.3.1 and ASE 3.30 for the paths", "known_error": "For halide vacancies in seven simple salts in our tests, plain r²SCAN missed measured barriers by about 0.15 eV on average, and made the fluorides' too low; the highest of those barriers is about 1.0 eV."}, "notes": ["The barrier is the least energy, above the lowest form of one isolated vacancy, at which the hops that were found join into one network in three directions. The energy to make the vacancy, its binding to other defects, and zero-point motion are left out.", "The supercell has 128 atoms and repeats every 13.8 Å, with the crystal's lattice held. The vacancy is made by removing Cl⁻, against a uniform background charge, so no polaron goes with it.", "The potential's own figures come from structures that the learned potential PET-MAD relaxed and DFT didn't. The potential was trained on r²SCAN, and has no notion of charge.", "The limiting hop is that of DFT's path, and needn't be the one that sets the potential's own barrier.", "An element's sites are numbered in the order in which the structure lists them.", "The search follows a limited number of forms and hops, and can miss a lower path.", "Fixed settings of the search for hops, unless a run says otherwise: BFGS relaxes the defect's forms to 0.015 eV/Å or for 150 steps, whichever comes first. Each hop is first relaxed halfway along, in up to 5 of the roomiest ways past the atoms in between. Only hops that may bear on a barrier, and a few more, get a band, by one of those ways. Another way gets one only if its middle lies below that band's top, so a lower way can be missed. A band starts with 5 to 9 images between its ends, and has springs of 1 eV/Å² and the improved tangent. FIRE moves it to 0.3 eV/Å or for 25 steps, and then, with its top image climbing and looser limits for the others, to 0.04 eV/Å or for 80 steps. A band that passes a resting place is split there. A top image that hasn't settled is then moved on its own, by BFGS. A hop is given up if its ends relax to other places, if over 0.12 eV/Å is left on its top image, or if an atom jumps over 2.2 Å between images. In a larger cell BFGS relaxes each form and saddle to 0.01 eV/Å or for 110 steps, with a saddle kept from moving along its unstable mode, or along its band if none is found. It counts as lost there if its fastest atom's distance to one of its 4 nearest neighbours changes by over 0.3 Å. Any band still running 120 minutes into the search is stopped, and so is any relaxation at 180 minutes.", "Fixed settings of the denser bands in PET-MAD: up to 12 hops that still have no saddle, and may decide the easiest path or the barrier that was asked for, get such bands from two starts, and keep the lower. Those have 7 to 35 images between their ends, whatever number the run has set, and springs of 5 eV/Å². FIRE moves them whole for up to 250 steps, and only then do their top images climb, by BFGS. They are given up 220 minutes into the search, and in this potential the search's other two limits on time are 180 minutes longer than usual.", "Fixed settings of DFT's correction of a hop: it takes up to 10 quasi-Newton steps, which start from the potential's force constants and move no atom over 0.2 Å. They end once the next is predicted to change the energy by under 0.02 eV, or 0.06 after the last that is allowed, and that change is added. A saddle whose first forces reach 0.15 eV/Å (rms) is also tested by a step off it, if any step is left.", "The remaining notes are on the crystal's structure and ground state.", "The gap in r²SCAN is typically 20 to 30% too narrow, by our tests."], "caution": "Some of these results are doubtful; see the notes after them.", "structure": {"cell": {"a": 11.91, "b": 7.057, "c": 16.197, "beta": 103.85}, "sites": [["Cs", "4e", 0.047, 0.0374, 0.3404], ["Cs", "4e", 0.3402, 0.6523, 0.4168], ["Ru", "4e", 0.2931, 0.1587, 0.5971], ["O", "4e", 0.1415, 0.1935, 0.0436], ["O", "4e", 0.2304, 0.656, 0.7478], ["O", "4e", 0.4929, 0.5614, 0.1698], ["N", "4e", 0.4134, 0.0286, 0.6409], ["H", "4e", 0.0898, 0.1429, 0.078], ["H", "4e", 0.1271, 0.1158, 0.9911], ["H", "4e", 0.2195, 0.7734, 0.1951], ["H", "4e", 0.2561, 0.533, 0.733], ["Cl", "4e", 0.0516, 0.5318, 0.3816], ["Cl", "4e", 0.1794, 0.6214, 0.0594], ["Cl", "4e", 0.2335, 0.1801, 0.7269], ["Cl", "4e", 0.3313, 0.1617, 0.4593], ["Cl", "4e", 0.3888, 0.0439, 0.1253]], "relaxed_in": "r²SCAN", "starting_structure": "a measured one from the Crystallography Open Database"}, "values": {"barrier_in_all_three_directions_eV": 2.39, "hops_calculated_in_DFT": [{"between": "Cl5 and Cl5", "length_Å": 5.54, "saddle_above_the_lowest_form_eV": 2.39}, {"between": "Cl4 and Cl4", "length_Å": 4.53, "saddle_above_the_lowest_form_eV": 2.45}, {"between": "Cl5 and Cl3", "length_Å": 4.83, "saddle_above_the_lowest_form_eV": 2.56}], "neighbours_of_the_moving_ion": {"at_the_limiting_saddle": "1 Ru at 2.58 Å and 1 N at 2.76 Å", "nearest_other_atom_there": "O at 3.18 Å", "nearest_Ru_when_it_is_on_its_lattice_site": "1 at 2.38 Å"}, "by_the_learned_potential_alone": {"barrier_in_all_three_directions_without_size_correction_eV": 2.28, "energies_along_the_limiting_hop_without_size_correction_eV": [0.84, 1.16, 1.54, 1.84, 2.16, 2.35, 2.16, 1.88, 1.61, 1.2, 0.83], "limiting_hop_bows_by_Å": 0.3}}, "ground_state": {"method": "r²SCAN", "program": "dft", "energy_above_hull_meV_per_atom": 15, "magnetic_order": "none"}, "notes_on_the_results": {"notes": ["As the potential relaxes it in this supercell, without DFT, the vacancy is lowest at Cl1 (2 atoms of H have moved up to 1.4 Å). It is 0.84 eV higher at Cl5, 0.91 eV higher at Cl2, 1.00 eV higher at Cl3 and 1.09 eV higher at Cl4.", "The path also needs 4 other kinds of hop, with lower saddles, which this calculation left to the potential.", "The barrier isn't corrected for the strain between the defect and its periodic copies, which is often worth 0.1 eV. The potential's correction, from a cell of 256 atoms (14.1 Å), wasn't applied, since not every form and saddle could be followed into that cell. With the larger cell's energies, the potential's own barrier would go from 2.28 to 2.16 eV. No elastic band was run there, and its forms and saddles were only relaxed again, so one of them may have turned into another.", "On the potential's vacancy and saddle, r²SCAN found forces of 0.67 eV/Å (rms). Relaxing them in r²SCAN moved atoms by up to 0.17 Å. That took 1 step for the vacancy and 4 steps for the saddle.", "Of 40 candidate hops, the potential has a finished band for 37. With no correction for the cell's size, it has the limiting hop's top at 2.35 eV. The lowest hops that this calculation left to the potential are one from Cl1 to Cl1, of 4.32 Å, with its top at 0.88 eV; one from Cl1 to Cl2, of 3.81 Å, at 1.04 eV; one from Cl1 to Cl1, of 5.44 Å, at 1.12 eV. Those with no finished band include one from Cl4 to Cl4, of 6.18 Å, whose roughly relaxed middle lies at 2.52 eV.", "No barrier is given for the easiest path, since DFT didn't settle the saddle in 10 steps from the learned potential's structure.", "In the supercell the potential has 1.12 eV for the saddle that limits its own easiest path, and on the same structures, with no atom moved, a second potential, PET-OMat, has 1.23 eV."]}, "run_times": {"this_property": ["The learned potential PET-MAD, relaxations and nudged elastic bands for a vacancy's hops, then single points of the smaller cell in PET-OMat (127 atoms, at least 37 paths, minima and saddles relaxed again with 255 atoms): 4.6 h on 16 vCPUs (Intel Xeon).", "The learned potential PET-MAD, finite-difference Hessian to precondition DFT's steps, 4 runs (127 atoms): 1.8 to 2.0 min each on 4 vCPUs (Intel Xeon), summing to 7.5 min.", "r²SCAN single point, 17 runs (127 atoms, 1 k-point, charged cell): 23 to 47 s each on 16 vCPUs, summing to 9.8 min.", "Together these used 77 vCPU-hours."]}}